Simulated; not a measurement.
{"material": "amorphous SiO₂/largely crystalline HfO₂ with an oxide layer of 75% Be and 25% Ge", "family": "dipole layers between amorphous silica and largely crystalline hafnia", "design": {"dopant": "Be", "codopant": "Ge", "share": 25}, "added_cations_1e14_per_cm2": {"Be": 5.44, "Ge": 1.81}, "method": "Learned potentials made this structure. NEP89 quenched the two films, and PET-MAD relaxed them, and then, with every mass set to 25 u, melted the middle of the stack at 5000 K, held it at 3200 K for 4.5 ps, cooled it to 1400 K in 9 ps and then to 100 K, and relaxed it. r²SCAN at 500 eV (PAW, Γ point, dipole correction) then relaxed it for up to 12 steps, towards 0.12 eV/Å. Atoms tagged 0 stayed where the potentials put them, and those tagged 2 moved as one body. The undoped stacks' and crystalline oxides' values were calculated beforehand in the DFT code, with the same PAW files. A threshold shift is the vacuum step of a blank, which is the same stack with a layer of HfO₂, less this stack's.", "check_against_measurements": "This method missed its check: for six elements, differences between mean shifts were 0.32 V off, where 0.25 was allowed and predicting no change gives 0.44. That supports a large change's direction, and not its size. The other quantities are unchecked. No measured shift was compared for Be. No measured shift was compared for Ge.", "limits": "There is no silicon channel, gate metal or fixed charge, and the layer was put at the interface by hand. The potentials have no explicit long-range electrostatics. PET-MAD's energies favour large dipoles more than r²SCAN's do, so it probably exaggerates differences between layers. The slab's free faces can set its gap. The melt's height is fixed by an assumed volume for each oxide, which the added thickness mostly repeats.", "note": "This is one small glass. Its step scatters from glass to glass by 0.6 to 1.2 V, depending on the layer, so only the mean of many is a prediction. A state's shares are as the DFT code divides it among the atoms, and another division would give other shares.", "zero_of_the_shifts": "The blank only adds HfO₂ to HfO₂, which should shift nothing, yet its vacuum step lies 0.26 ± 0.05 V from that of the stack with no layer, for an unknown cause. So the zero of these shifts is unsure by about that much, and those from the blank were mostly more negative than the measured ones.", "threshold_shift_of_all_cells_V": {"mean": 0.095, "standard_error": 0.079, "cells": 124, "mean_from_the_stack_with_no_layer": 0.355}, "r2SCAN": {"vacuum_step_hafnia_less_silica_eV": 0.238, "slab_gap_eV": 3.871, "highest_filled_state_shares": {"O": 0.95, "Si": 0.0, "Hf": 0.05, "Ge": 0.0, "Be": 0.0}, "lowest_empty_state_shares": {"O": 0.64, "Si": 0.29, "Hf": 0.03, "Ge": 0.02, "Be": 0.02}, "threshold_shift_V": -1.627, "largest_force_left_eV_per_angstrom": 0.07, "dopants": {"Be": {"effective_coordination_number": 3.15, "oxygen_bond_angstrom": 1.57, "share_of_its_oxygens_on_Si": 0.11, "share_of_its_oxygens_on_Hf": 0.78}, "Ge": {"effective_coordination_number": 4.17, "oxygen_bond_angstrom": 1.772, "share_of_its_oxygens_on_Si": 0.12, "share_of_its_oxygens_on_Hf": 0.62}}, "Si_O_Si_bridges": 47, "oxygens_on_one_Si": 2, "O_O_bonds": 0}, "structure_from_the_learned_potentials": {"cell_angstrom": [10.5, 10.5, 28.0], "elements": "O O O Si O O Si Si O O O O O O Si O O Si Si O O O Si O O Si Si Si Si O O O Si Si O O O O O O O O O Si O Si O O O O O O Si Si Si O Si O Si O Si O O Si O Si Si O O O O O O O Hf O O O Hf O O O Hf O O O O Hf Hf Hf O Hf Hf Hf O Hf Hf O Hf O Hf Hf O O O Hf Hf O O O O O Hf O O O Hf O O O Hf Hf O Hf O Hf Hf O O O O O O O O O Hf O O O O O O O Ge O O O Be Be O Ge Be O O O Be O Be O O Be", "tags": "001010111011001110000110000011110101011110001100110011000111111100001100212122211211121222112121112111212212211112122212222121111112221122221212111111111111111111", "positions_angstrom": [[1.993, 1.491, 8.863], [4.124, 2.274, 7.466], [1.767, 9.296, 12.083], [9.264, 4.665, 5.942], [8.473, 8.948, 10.093], [5.684, 2.677, 5.435], [4.813, 9.616, 9.463], [4.134, 3.726, 11.252], [8.278, 1.044, 10.091], [8.797, 4.752, 7.497], [6.904, 8.642, 12.344], [0.817, 5.928, 9.9], [2.145, 7.383, 7.926], [10.11, 0.345, 8.619], [6.63, 5.142, 10.763], [9.862, 10.287, 11.798], [3.52, 3.457, 9.763], [0.971, 0.713, 7.856], [4.201, 2.12, 5.86], [4.209, 0.537, 5.498], [8.827, 8.846, 5.952], [5.278, 2.603, 11.599], [8.694, 10.312, 9.156], [0.707, 1.694, 6.573], [6.186, 9.282, 5.931], [2.077, 8.446, 6.694], [9.853, 7.606, 6.262], [4.667, 9.713, 6.319], [5.776, 1.102, 11.665], [4.373, 8.216, 12.32], [7.656, 4.315, 11.72], [6.656, 4.582, 9.225], [0.854, 7.152, 8.891], [9.16, 3.855, 11.312], [7.365, 2.613, 7.566], [5.083, 5.091, 11.223], [4.688, 10.034, 7.908], [3.447, 8.944, 10.095], [2.212, 6.787, 11.912], [0.727, 8.522, 9.878], [4.925, 0.19, 12.696], [10.065, 7.369, 7.888], [2.804, 2.816, 5.288], [7.881, 3.848, 8.483], [5.432, 0.417, 10.222], [8.779, 1.018, 11.632], [1.689, 9.894, 7.298], [1.978, 3.761, 7.564], [10.324, 4.877, 11.916], [7.335, 6.605, 10.776], [3.549, 8.567, 6.018], [7.71, 10.076, 7.955], [5.417, 9.2, 13.053], [0.636, 6.234, 11.51], [2.926, 2.761, 8.433], [8.186, 3.61, 5.269], [1.425, 3.113, 6.179], [5.926, 8.464, 9.738], [0.301, 8.998, 11.404], [8.237, 3.467, 14.363], [7.169, 8.179, 10.701], [9.53, 2.41, 12.025], [7.299, 0.949, 12.313], [2.96, 8.32, 11.541], [9.304, 6.249, 5.525], [7.235, 2.443, 5.943], [7.643, 9.903, 6.344], [7.726, 0.898, 5.653], [9.022, 3.62, 9.699], [3.004, 3.74, 12.35], [0.268, 4.088, 5.609], [0.856, 7.983, 5.71], [8.247, 4.74, 22.678], [6.939, 8.357, 18.753], [1.703, 2.987, 22.303], [8.336, 10.416, 16.832], [8.245, 1.241, 22.674], [0.232, 9.988, 20.917], [9.618, 8.238, 21.204], [4.06, 1.206, 19.169], [5.549, 10.226, 17.526], [0.23, 2.99, 20.915], [2.652, 6.682, 18.648], [0.082, 9.061, 16.739], [9.121, 4.813, 19.091], [2.955, 9.995, 20.719], [4.237, 8.04, 18.945], [1.704, 9.988, 22.305], [1.704, 6.487, 22.298], [6.955, 6.488, 22.306], [8.215, 6.666, 14.076], [9.978, 2.838, 14.973], [4.37, 8.24, 21.201], [3.239, 10.032, 18.438], [2.998, 8.24, 22.671], [7.362, 10.363, 18.567], [8.179, 6.669, 18.644], [8.52, 6.734, 16.663], [6.951, 2.988, 22.303], [1.379, 3.449, 14.635], [8.433, 2.971, 18.508], [7.869, 5.132, 15.347], [0.555, 1.239, 22.731], [3.009, 5.304, 14.53], [2.998, 4.738, 22.669], [9.618, 1.238, 21.203], [10.391, 0.588, 17.291], [5.807, 8.242, 22.731], [5.48, 2.987, 20.913], [4.134, 2.974, 17.036], [9.4, 1.076, 19.019], [10.016, 0.818, 15.157], [9.915, 7.59, 15.507], [2.956, 6.49, 20.715], [8.838, 9.029, 14.474], [5.482, 6.49, 20.916], [4.365, 1.238, 21.203], [0.557, 4.741, 22.728], [0.983, 6.81, 14.581], [8.206, 9.989, 20.72], [6.953, 9.988, 22.303], [9.616, 4.739, 21.204], [8.248, 8.238, 22.677], [5.359, 4.452, 17.447], [0.557, 8.236, 22.729], [2.9, 2.828, 18.538], [1.43, 5.102, 16.082], [7.312, 3.976, 17.086], [5.707, 5.284, 15.486], [1.802, 8.519, 18.762], [6.216, 6.051, 18.372], [8.204, 6.488, 20.721], [0.232, 6.488, 20.909], [5.806, 4.738, 22.728], [6.872, 1.783, 18.708], [4.028, 4.64, 19.1], [4.369, 4.738, 21.199], [5.804, 1.238, 22.729], [2.951, 2.984, 20.716], [2.997, 1.24, 22.679], [9.944, 4.877, 15.685], [8.202, 2.992, 20.719], [9.785, 2.544, 16.967], [5.484, 9.989, 20.91], [4.963, 9.343, 16.145], [1.738, 0.984, 18.03], [9.637, 8.065, 19.05], [5.372, 7.675, 16.568], [2.429, 6.753, 14.049], [7.954, 8.084, 13.657], [3.588, 7.668, 14.567], [4.404, 6.483, 15.506], [2.552, 4.003, 13.757], [5.851, 9.273, 14.592], [3.305, 9.729, 16.43], [0.944, 6.683, 17.372], [0.413, 8.143, 18.077], [10.227, 7.541, 11.95], [5.676, 7.557, 18.244], [3.521, 5.881, 16.943], [1.58, 4.115, 17.785], [8.855, 10.29, 15.358]]}, "structure_after_r2SCAN": {"cell_angstrom": [10.5, 10.5, 28.0], "elements": "O O O Si O O Si Si O O O O O O Si O O Si Si O O O Si O O Si Si Si Si O O O Si Si O O O O O O O O O Si O Si O O O O O O Si Si Si O Si O Si O Si O O Si O Si Si O O O O O O O Hf O O O Hf O O O Hf O O O O Hf Hf Hf O Hf Hf Hf O Hf Hf O Hf O Hf Hf O O O Hf Hf O O O O O Hf O O O Hf O O O Hf Hf O Hf O Hf Hf O O O O O O O O O Hf O O O O O O O Ge O O O Be Be O Ge Be O O O Be O Be O O Be", "tags": "001010111011001110000110000011110101011110001100110011000111111100001100212122211211121222112121112111212212211112122212222121111112221122221212111111111111111111", "positions_angstrom": [[1.993, 1.491, 8.863], [4.124, 2.274, 7.466], [1.76, 9.184, 12.098], [9.264, 4.665, 5.942], [8.439, 8.887, 10.064], [5.684, 2.677, 5.435], [4.805, 9.535, 9.455], [4.141, 3.605, 11.261], [8.267, 0.985, 10.099], [8.797, 4.752, 7.497], [6.862, 8.483, 12.302], [0.742, 5.881, 9.826], [2.145, 7.383, 7.926], [10.11, 0.345, 8.619], [6.626, 5.055, 10.783], [9.854, 10.196, 11.783], [3.565, 3.438, 9.739], [0.971, 0.713, 7.856], [4.201, 2.12, 5.86], [4.209, 0.537, 5.498], [8.827, 8.846, 5.952], [5.274, 2.471, 11.598], [8.7, 10.267, 9.16], [0.707, 1.694, 6.573], [6.186, 9.282, 5.931], [2.077, 8.446, 6.694], [9.853, 7.606, 6.262], [4.667, 9.713, 6.319], [5.775, 0.973, 11.704], [4.331, 8.091, 12.302], [7.662, 4.207, 11.701], [6.638, 4.537, 9.226], [0.854, 7.152, 8.891], [9.167, 3.759, 11.288], [7.365, 2.613, 7.566], [5.094, 4.97, 11.282], [4.688, 10.034, 7.908], [3.433, 8.884, 10.086], [2.195, 6.68, 11.755], [0.711, 8.501, 9.876], [4.946, 0.05, 12.736], [10.065, 7.369, 7.888], [2.804, 2.816, 5.288], [7.881, 3.848, 8.483], [5.45, 0.29, 10.256], [8.768, 0.922, 11.634], [1.689, 9.894, 7.298], [1.978, 3.761, 7.564], [10.338, 4.774, 11.853], [7.339, 6.514, 10.738], [3.549, 8.567, 6.018], [7.71, 10.076, 7.955], [5.401, 9.033, 13.036], [0.616, 6.146, 11.451], [2.926, 2.761, 8.433], [8.186, 3.61, 5.269], [1.425, 3.113, 6.179], [5.905, 8.353, 9.67], [0.295, 8.909, 11.426], [8.092, 3.028, 14.306], [7.144, 8.088, 10.655], [9.53, 2.313, 11.998], [7.303, 0.816, 12.325], [2.934, 8.207, 11.518], [9.304, 6.249, 5.525], [7.235, 2.443, 5.943], [7.643, 9.903, 6.344], [7.726, 0.898, 5.653], [9.021, 3.558, 9.67], [2.952, 3.523, 12.287], [0.268, 4.088, 5.609], [0.856, 7.983, 5.71], [8.075, 4.252, 22.608], [6.79, 7.877, 18.699], [1.531, 2.499, 22.232], [8.19, 9.959, 16.756], [8.072, 0.752, 22.604], [0.059, 9.5, 20.847], [9.446, 7.749, 21.133], [3.889, 0.726, 19.095], [5.394, 9.762, 17.492], [0.057, 2.501, 20.845], [2.502, 6.209, 18.586], [-0.055, 8.613, 16.695], [8.965, 4.332, 19.018], [2.782, 9.507, 20.649], [4.081, 7.549, 18.865], [1.531, 9.5, 22.234], [1.532, 5.998, 22.228], [6.782, 5.999, 22.236], [8.003, 6.246, 13.985], [9.836, 2.417, 14.905], [4.197, 7.752, 21.13], [3.06, 9.556, 18.382], [2.826, 7.752, 22.6], [7.215, 9.883, 18.505], [8.016, 6.181, 18.578], [8.368, 6.274, 16.591], [6.778, 2.499, 22.233], [1.237, 3.021, 14.511], [8.276, 2.501, 18.433], [7.716, 4.703, 15.275], [0.382, 0.751, 22.66], [2.849, 4.916, 14.499], [2.826, 4.249, 22.598], [9.445, 0.75, 21.133], [10.235, 0.148, 17.212], [5.634, 7.754, 22.661], [5.307, 2.499, 20.842], [3.981, 2.5, 16.951], [9.253, 0.597, 18.94], [9.866, 0.39, 15.065], [9.8, 7.143, 15.476], [2.784, 6.001, 20.644], [8.749, 8.593, 14.424], [5.31, 6.002, 20.846], [4.193, 0.749, 21.133], [0.384, 4.253, 22.658], [0.852, 6.455, 14.448], [8.033, 9.5, 20.649], [6.78, 9.5, 22.232], [9.443, 4.25, 21.133], [8.076, 7.75, 22.606], [5.204, 3.975, 17.365], [0.384, 7.747, 22.659], [2.757, 2.346, 18.462], [1.293, 4.647, 16.011], [7.17, 3.529, 17.011], [5.559, 4.811, 15.396], [1.64, 8.03, 18.705], [6.051, 5.582, 18.286], [8.032, 6.0, 20.65], [0.06, 5.999, 20.839], [5.633, 4.25, 22.657], [6.725, 1.307, 18.63], [3.871, 4.145, 19.017], [4.196, 4.25, 21.128], [5.631, 0.749, 22.659], [2.778, 2.496, 20.645], [2.824, 0.752, 22.608], [9.816, 4.471, 15.566], [8.029, 2.504, 20.648], [9.641, 2.106, 16.896], [5.312, 9.501, 20.84], [4.824, 8.902, 16.101], [1.588, 0.519, 17.94], [9.479, 7.575, 18.971], [5.276, 7.235, 16.487], [2.323, 6.387, 14.082], [7.854, 7.686, 13.609], [3.53, 7.25, 14.489], [4.304, 6.055, 15.455], [2.404, 3.644, 13.686], [5.765, 8.969, 14.583], [3.153, 9.238, 16.371], [0.789, 6.23, 17.258], [0.257, 7.675, 18.018], [10.202, 7.443, 11.907], [5.53, 7.088, 18.184], [3.408, 5.449, 16.887], [1.445, 3.637, 17.674], [8.72, 9.853, 15.294]]}, "run_times": ["melt and quench of 2 cells with the learned potential PET-MAD, 64 runs (162 atoms): 2,275 to 5,627 s each on 4 vCPUs (AMD EPYC, Intel Xeon).", "r²SCAN relaxation, 128 runs (162 atoms): 109 to 960 s each on 16 vCPUs (AMD EPYC, Intel Xeon).", "HSE06 single point, 4 runs (162 atoms): 334 to 816 s each on 16 vCPUs (AMD EPYC, Intel Xeon)."]}